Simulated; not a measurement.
{"formula": "PbCrO4", "space_group": "P2_1/c", "property": "relaxed structure and ground state", "method": {"name": "optB88-vdW", "program": "VASP 6.6.1", "in_general": "The crystal is relaxed with density functional theory in VASP, a plane-wave PAW code, using optB88-vdW, a nonlocal van der Waals functional, with spin. DFT starts from a learned potential's guess (PET-MAD or PET-OMat) where that lies near the starting structure, and from the starting structure too where the guess goes far. A few collinear magnetic orders are tried wherever a moment survives, and the relaxation keeps the starting symmetry unless such an order lowers it. All this is at 0 K, for perfectly ordered crystals, without zero-point energy, spin–orbit coupling or a Hubbard U. VASP gives the energies, forces and stresses, and our own optimiser moves the atoms and the cell, with the stress corrected for the finite cutoff.", "caveats": ["Spin–orbit coupling, which is left out, may narrow this gap. In our tests on 186 insulators with lead, pooled over methods from PBE and r²SCAN to hybrids and G₀W₀, it took 0.3 eV off the gap in the median, and up to 1.4."]}, "values": {"volume_Å3_per_atom": 14.84, "density_g_per_cm3": 6.03, "formation_energy_eV_per_atom": -1.885, "band_gap_eV": 1.82, "least_direct_gap_eV": 1.9, "magnetic_order": "none"}, "structure": {"cell": {"a": 6.844, "b": 7.468, "c": 8.765, "beta": 127.34}, "sites": [["Pb", "4e", 0.1756, 0.1445, 0.2765], ["Cr", "4e", 0.3216, 0.6647, 0.2018], ["O", "4e", 0.143, 0.6548, 0.6248], ["O", "4e", 0.1952, 0.5088, 0.2515], ["O", "4e", 0.345, 0.5987, 0.032], ["O", "4e", 0.3949, 0.2121, 0.1111]], "relaxed_in": "optB88-vdW", "starting_structure": "a measured one from the Crystallography Open Database", "before_relaxation": {"space_group": "P2_1/c", "cell": {"a": 6.799, "b": 7.438, "c": 8.727, "beta": 127.11}, "sites": [["Pb", "4e", 0.1756, 0.1455, 0.2787], ["Cr", "4e", 0.3192, 0.6636, 0.2011], ["O", "4e", 0.1355, 0.6575, 0.6245], ["O", "4e", 0.1964, 0.5042, 0.2538], ["O", "4e", 0.3437, 0.5999, 0.0295], ["O", "4e", 0.396, 0.2141, 0.1141]]}}, "measured": ["Measured at an unlisted temperature: a = 6.799 Å, b = 7.438 Å, c = 8.727 Å and β = 127.11° (Effenberger and Pertlik, Zeitschrift für Kristallographie, 1986; COD 9015975). The relaxed volume is 1.2% larger. In the measured cell, the relaxed fractional coordinates put every atom within 0.06 Å of its measured place."], "notes_on_the_results": {"notes": ["Relaxed PbCrO₄: space group P2_1/c, 24 atoms in the primitive cell, 14.84 Å³ per atom, 6.03 g/cm³", "Neighbours: Pb has 8 O at 2.54 to 2.80 Å [1 more O at 3.17 Å]. Cr has 4 O (1 at 1.65 and 3 at 1.66 Å) [CrO₄ tetrahedron, angles 105 to 112°]. O1 has 1 Cr at 1.66 Å and 2 Pb at 2.54 and 2.80 Å. O2 has 1 Cr at 1.66 Å and 2 Pb at 2.60 and 2.74 Å. O3 has 1 Cr at 1.66 Å and 2 Pb at 2.55 and 2.65 Å. O4 has 1 Cr at 1.65 Å and 2 Pb at 2.58 and 2.69 Å. The shortest Pb–Cr distance is 3.33 Å.", "Formation energy: −1.885 eV per atom, from fcc Pb (space group Fm-3m), antiferromagnetic bcc Cr (space group Im-3m) and O₂ molecules.", "Magnetism: no moments survive from a start with parallel spins.", "Band gap (optB88-vdW): 1.82 eV, indirect, from a point near k = (0.46, 0, −0.28) to the zone-boundary point k = (0.5, 0, 0). At their nearest, the two edges' k-points lie 0.29 Å⁻¹ apart. The least direct gap is 1.90 eV, at a point near k = (0.49, 0.02, −0.17). Spin–orbit coupling, which is left out, may narrow this gap. In our tests on 186 insulators with lead, pooled over methods from PBE and r²SCAN to hybrids and G₀W₀, it took 0.3 eV off the gap in the median, and up to 1.4. Here k is in the reciprocal axes of the conventional cell."]}, "run_times": {"this_calculation": ["The learned potential PET-OMat, first guess at the structure, which DFT may not use (24 atoms): 9 s on 4 vCPUs (AMD EPYC).", "VASP, optB88-vdW single point (24 atoms, 16 k-points, spin-polarised, light settings): 2.7 min on 32 vCPUs (AMD EPYC).", "The learned potential PET-OMat, finite-difference Hessian to precondition DFT's relaxation, 2 runs (24 atoms): 11 s each on 4 vCPUs (Intel Xeon).", "VASP, optB88-vdW relaxation, 2 runs (24 atoms): 8.6 min (16 k-points, 8 steps) and 9.0 min (60 k-points, 3 steps) on 32 vCPUs (Intel Xeon).", "VASP, optB88-vdW single point with band energies (24 atoms, 36 k-points, bands at 163 k-points): 16 min on 32 vCPUs (AMD EPYC).", "Together these used 19 vCPU-hours."]}}